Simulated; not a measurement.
{"formula": "C28H36O2S4Si2", "space_group": "P-1", "property": "Bader charges", "method": {"name": "r²SCAN+rVV10, with Bader's analysis of the density", "program": "our DFT code", "known_error": "In our tests on over 100 crystals, our DFT code's and VASP's mean charges of an element differed by 0.01 e in the median, and by about 0.3 e at most, in perchlorates, where our DFT code's match a calculation with all the electrons."}, "notes": ["Sites are numbered by element in the order of the structure's list, and are given only where an element's atoms differ by 0.05 e or more.", "A Bader charge is not an oxidation state: in a salt it's usually smaller, and in an alloy it also counts how the atoms share the space.", "Our own script averages the atoms' charges, and gives any maximum of the density on a bond between two like atoms of a non-metal or metalloid to those atoms."], "caution": "The crystal's structure or ground state is in some doubt; see the notes after the results.", "values": {"mean_charges_e": {"H": 0.03, "Si": 2.9, "C": -0.18, "O": -1.18, "S": 0.17}, "charges_of_unlike_sites_e": {"H1": 0.01, "H2": 0.0, "H3": 0.0, "H4": 0.04, "H5": 0.04, "H6": 0.03, "H7": 0.02, "H8": 0.14, "H9": 0.0, "H10": 0.1, "H11": 0.04, "H12": 0.0, "H13": -0.01, "H14": -0.01, "H15": 0.01, "H16": -0.01, "H17": 0.07, "H18": 0.01, "C1": 0.0, "C2": -0.8, "C3": -0.03, "C4": -0.81, "C5": 0.96, "C6": 0.03, "C7": -0.85, "C8": -0.61, "C9": -0.01, "C10": -0.03, "C11": -0.18, "C12": -0.03, "C13": -0.01, "C14": -0.19, "S1": 0.23, "S2": 0.11}, "mean_basin_volumes_Å3": {"H": 7.1, "Si": 4.6, "C": 10.5, "O": 18.4, "S": 25.6}}, "structure": {"cell": {"a": 6.325, "b": 7.013, "c": 16.486, "alpha": 82.7, "beta": 85.4, "gamma": 77.36}, "sites": [["H", "2i", -0.0332, 0.1483, 0.1465], ["H", "2i", -0.0259, 0.6021, 0.0576], ["H", "2i", 0.0087, 0.8405, 0.0185], ["H", "2i", 0.0417, 0.5225, 0.7295], ["H", "2i", 0.2488, 0.8964, 0.7844], ["H", "2i", 0.2334, 0.9619, 0.885], ["H", "2i", 0.2071, 0.4371, 0.8133], ["H", "2i", 0.1937, 0.2526, 0.5226], ["H", "2i", 0.2028, 0.6324, -0.0074], ["H", "2i", 0.2034, 0.5398, 0.3647], ["H", "2i", 0.2748, 0.3353, 0.7196], ["H", "2i", 0.2378, 0.3874, 0.1561], ["H", "2i", 0.3088, 0.9824, 0.0706], ["H", "2i", 0.4666, 0.4352, 0.0951], ["H", "2i", 0.4356, 0.4821, 0.1987], ["H", "2i", 0.4955, 0.7752, 0.039], ["H", "2i", 0.4975, 0.6238, 0.4488], ["H", "2i", 0.4907, 0.8338, 0.1405], ["Si", "2i", 0.0265, 0.7956, 0.2024], ["C", "2i", 0.0867, 0.9751, 0.5258], ["C", "2i", 0.1374, 0.9563, 0.8335], ["C", "2i", 0.094, 0.6938, 0.0425], ["C", "2i", 0.1401, 0.3912, 0.7617], ["C", "2i", 0.1487, 0.7729, 0.5679], ["C", "2i", 0.219, 0.0982, 0.5452], ["C", "2i", 0.1881, 0.8193, 0.2896], ["C", "2i", 0.2253, 0.6989, 0.1161], ["C", "2i", 0.262, 0.6751, 0.3526], ["C", "2i", 0.3475, 0.4895, 0.1435], ["C", "2i", 0.3805, 0.0079, 0.5972], ["C", "2i", 0.3885, 0.8306, 0.0905], ["C", "2i", 0.4177, 0.7201, 0.3987], ["C", "2i", 0.4646, 0.9033, 0.3727], ["O", "2i", 0.0696, 0.6316, 0.5655], ["S", "2i", 0.3084, 0.0162, 0.2913], ["S", "2i", 0.3797, 0.7605, 0.628]], "relaxed_in": "r²SCAN+rVV10", "starting_structure": "a measured one from the Crystallography Open Database"}, "ground_state": {"method": "r²SCAN+rVV10", "program": "our DFT code", "energy_above_hull_meV_per_atom": 198, "magnetic_order": "none"}, "notes_on_the_results": {"notes": ["The remaining notes are on the crystal's structure and ground state.", "In r²SCAN+rVV10, a gap as narrow as this crystal's is often half the real one, or less."]}, "run_times": {"this_property": ["Our DFT code, r²SCAN+rVV10 single point with Bader charges (72 atoms, 60 k-points): 40 s on 16 vCPUs (AMD EPYC)."]}}